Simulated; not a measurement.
{"step": "acac* + H2O* → Hacac* + OH*", "abbreviations": {"Hacac": "acetylacetone (enol), C5H8O2", "acac": "acetylacetonate, C5H7O2"}, "face": "Pt(111)", "about": "Part of a network of reactions for the thermal atomic layer deposition of Pt on itself. The slab was cut from the crystal at rev-vdW-DF2's lattice (a = 3.954 Å), and is 6.8 Å thick, with its lowest 50% of atoms held. In rev-vdW-DF2's tests of this slab with Cl, CO and an adatom, a finer k-mesh than the energies' moved an energy of adsorption by up to 0.02 eV (1.5%), a wider cell (where the site was the same) by 0.03 eV (1.7%), and more held layers by 0.04 eV (2.7%), where the percentages are of those energies' mean size.", "method": "Plane-wave PAW DFT in our DFT code. rev-vdW-DF2 made the structures and vibrations, from starts that learned potentials proposed, and r²SCAN+rVV10, optB88-vdW and RPBE are single points on those structures. optB88-vdW is close kin to rev-vdW-DF2, so their agreement shows little, and RPBE has no dispersion, so it binds large fragments too weakly. A star marks what is adsorbed. Each fragment is alone in its cell on a clean face, where a film that grows is crowded and rough. Energies are electronic, with no zero-point energy unless they say so. The slab is Pt76, with its lowest 38 atoms held, in a cell of 1.29 nm² by 25 Å, with a dipole correction. Its k-mesh is 2×2 shifted for structures and 3×3 shifted for energies, which are extrapolated from a Gaussian smearing of 0.2 eV. Each energy had a search for lower electronic states. rev-vdW-DF2's also tested for a magnet, and the other methods have spin only where it found one. Wavenumbers are with the slab held still, so by the reduced mass the stretch of a bond to one of its atoms is too low, by up to about half where that atom is much the lighter. Reactants and products are each at their lowest found, and apart, from runs that aren't among those timed here. Atoms count as bonded within 1.22 times the sum of their covalent radii plus 0.1 Å, and hollows of different stacking aren't told apart.", "search": "The learned potential PET-MAD began 18 scans and 40 guesses with the bonds half made, and refined the lowest, which it also tried at 24 other places. Another learned potential climbed from 32 copies of the lowest tops. DFT tried 4 of the lowest paths, and a lower one may exist. Moves between sites and conformers are taken to be faster than the step. One calculator jumped between all these structures, which is the likely cause of any warning on its trajectory's energy.", "known_errors": ["Against 15 barriers of small molecules on Ru, Rh, Ir and NiAl, derived from measurements (three are those of functionals that match molecular beams, one of them RPBE), the mean absolute error was 0.41 eV (46% of the mean size) in rev-vdW-DF2, 0.50 (55%) in r²SCAN+rVV10, 0.35 (39%) in optB88-vdW and 0.16 (18%) in RPBE. On average rev-vdW-DF2 put the 7 from the gas 0.56 eV (77%) too low, the 5 splittings on the surface 0.29 eV (31%) too low and the 3 recombinations 0.28 eV (22%) too high. In rev-vdW-DF2, 29 differences between them of over 0.2 eV (0.87 on average) were 58% off, and 86% had the right sign. So rev-vdW-DF2 missed our pass mark (0.2 eV and 25%, with differences under 50% off and 85% right in sign). RPBE met it. Trends between faces are barely tested. No measured case had a halogen, a precursor or a large ligand, or was on Mo or a silicide.", "A random 162 steps were searched again on PET-MAD alone, about three times as hard and from another seed. In rev-vdW-DF2 its top was over 0.1 eV lower (about 14% of a typical barrier) in 24, and that much higher in 11. Only 10 of the lower ones were converged saddles that lead to the products, and those were at most 0.5 eV lower.", "As a test of the program alone, VASP made r²SCAN+rVV10 single points on the same structures for 1099 steps of smaller fragments without spin. Its barriers differed from our DFT code's by a mean 0.004 eV (0.6% of their mean size), and by at most 0.03."], "outcome": "The top is a saddle that was converged on DFT's forces, with a negative curvature along its mode. DFT relaxations from its two sides gave the structures before and after it. Those could stop at 0.05 eV/Å, so either may be a shelf and no true minimum.", "top_above_the_reactants_eV": {"rev-vdW-DF2": 0.23, "r²SCAN+rVV10": 0.26, "optB88-vdW": 0.22, "RPBE": 0.35, "range": "0.13 eV, 49% of their mean size (0.04 eV without RPBE)"}, "reaction_energy_eV": {"rev-vdW-DF2": 0.3, "r²SCAN+rVV10": 0.27, "optB88-vdW": 0.32, "RPBE": 0.51, "range": "0.24 eV, 69% of their mean size (0.05 eV without RPBE)", "signs": "agree"}, "rates": {"about": "By transition-state theory, at kT/h over the highest in free energy of the top and the two sides, with no tunnelling, diffusion or count of equivalent paths. Where two fragments meet, a constant is per site, and is to be multiplied by both coverages. The adsorbate's atoms vibrate harmonically on a rigid slab, with imaginary modes and those under 50 cm⁻¹ raised to that, which understates the entropy of what is loosely bound.", "°C": [200, 300, 400], "forward": {"rev-vdW-DF2_zero_point_change_to_the_top_eV": -0.09, "rev-vdW-DF2_prefactor_over_the_top_at_300_°C_per_s": "2.8e+11", "log10_rate_constant_per_s": {"rev-vdW-DF2": [7.9, 8.4, 8.8], "r²SCAN+rVV10": [8.2, 8.7, 9.1], "optB88-vdW": [7.6, 8.2, 8.6], "RPBE": [5.5, 6.5, 7.2], "range": [2.7, 2.2, 1.9], "range_without_RPBE": [0.6, 0.5, 0.5]}}, "backward": "In every method its free energy only falls, so it's at the theory's ceiling of kT/h, about 1e13 per s."}, "in_rev-vdW-DF2": {"apart": {"acac*": "O to 1 Pt (×2); C to 1 Pt (×2)", "H2O*": "O to 1 Pt", "Hacac*": "C to 1 Pt (×2); O to 1 Pt", "OH*": "O to 2 Pt"}, "along_the_path": {"before": {"eV_against_the_top_on_the_structures_mesh": -0.28, "parting_O15–H17_Å": 0.99, "forming_O14–H17_Å": 1.82, "bonded": "O to 1 Pt (×3); C to 1 Pt"}, "top": {"eV_against_the_top_on_the_structures_mesh": 0.0, "parting_O15–H17_Å": 1.23, "forming_O14–H17_Å": 1.21, "bonded": "O to 1 Pt (×2); C to 1 Pt (×2)"}, "after": {"eV_against_the_top_on_the_structures_mesh": -0.06, "parting_O15–H17_Å": 1.59, "forming_O14–H17_Å": 1.03, "bonded": "O to 1 Pt (×2); C to 1 Pt (×2)"}}, "at_the_top": {"bonds_to_the_slab_Å": {"O6–Pt(s)": [2.15], "C7–Pt(s)": [2.13], "C9–Pt(s)": [2.21], "O15–Pt(s)": [2.11]}, "own_bonds_Å": {"C1–C5": 1.5, "C5–O6": 1.25, "C5–C7": 1.48, "C7–C9": 1.54, "C9–C10": 1.52, "C9–O14": 1.32, "O14–H17": 1.21, "O15–H17": 1.23}, "bader_charge_e": -0.26, "bader_charges_e": {"C1": 0.01, "C5": 0.86, "O6": -1.03, "C7": -0.07, "C9": 0.64, "C10": 0.01, "O14": -1.09, "O15": -1.03}, "work_function_eV": {"clean": 5.95, "with_it": 4.86}, "d_band_centre_of_the_bonded_atoms_when_clean_eV": -2.18, "largest_move_of_a_slab_atom_Å": 0.18, "wavenumbers_cm-1": "795i 46 87 92 122 128 134 205 210 212 232 261 292 347 385 432 470 501 536 583 643 675 775 851 877 945 960 976 993 1007 1093 1168 1241 1269 1330 1334 1346 1393 1399 1408 1414 1524 1620 2890 2941 2952 2987 2995 2996 3060 3631", "structure_Å": "C1 0.00 0.00 3.84; H2 0.42 1.00 3.67; H3 0.80 -0.72 4.04; H4 -0.66 0.07 4.72; C5 -0.80 -0.41 2.65; O6 -0.57 -1.53 2.13; C7 -1.87 0.49 2.16; H8 -1.87 1.45 2.69; C9 -3.26 -0.16 2.23; C10 -4.32 0.78 2.81; H11 -4.25 1.80 2.39; H12 -5.33 0.39 2.64; H13 -4.14 0.83 3.90; O14 -3.35 -1.41 2.66; O15 -5.60 -2.23 2.19; H16 -5.69 -3.16 2.47; H17 -4.47 -1.84 2.49; Pt(s) -0.98 -1.77 0.04; Pt(s) -1.33 1.05 0.17; Pt(s) -3.59 -0.51 0.08; Pt(s) -5.80 -2.25 0.09"}}, "notes": ["In rev-vdW-DF2, optB88-vdW, RPBE the top lies below the reactants or the products, so the barrier is only the rise to the higher of those."], "run_times": ["a search for a fragment's poses with the learned potential PET-MAD (90 atoms): 834 s on 16 vCPUs (AMD EPYC).", "a search for a step's saddles with the learned potential PET-MAD (93 atoms): 1,011 s on 16 vCPUs (AMD EPYC).", "rev-vdW-DF2 search for a saddle and its ends in our DFT code, with the learned potential PET-MAD choosing the steps, 2 runs (93 atoms): 611 to 1,668 s each on 16 vCPUs (AMD EPYC, Intel Xeon).", "rev-vdW-DF2 relaxation of a slab in our DFT code (76 atoms): 85 s on 16 vCPUs (Intel Xeon).", "rev-vdW-DF2 single point on a slab in our DFT code, with a search for lower electronic states, 3 runs (76 to 93 atoms): 26 to 624 s each on 16 vCPUs (AMD EPYC).", "r²SCAN+rVV10 single point on a slab in our DFT code, with a search for lower electronic states, 2 runs (76 to 93 atoms): 201 to 389 s each on 16 vCPUs (AMD EPYC).", "optB88-vdW single point on a slab in our DFT code, with a search for lower electronic states, 2 runs (76 to 93 atoms): 106 to 138 s each on 16 vCPUs (AMD EPYC).", "RPBE single point on a slab in our DFT code, with a search for lower electronic states, 2 runs (76 to 93 atoms): 88 to 139 s each on 16 vCPUs (Intel Xeon).", "searches for saddles and their ends with a learned potential, and not DFT (93 atoms): 35 s on one shared H100.", "rev-vdW-DF2 force constants of an adsorbate by finite differences in our DFT code, 3 runs (93 atoms): 519 to 1,180 s each on 16 vCPUs (AMD EPYC)."]}